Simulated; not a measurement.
{"formula": "Na2YMoO4(PO4)", "space_group": "Ibca", "property": "surface energy and band edges", "of": {"face": "(0 1 1)", "termination": "Na, with Y at 0.27 Å beneath it as cut"}, "method": {"name": "r²SCAN on a slab", "program": "dft"}, "notes": ["The cut breaks 8.1 Na–O (2.27 to 3.02 Å) and 8.1 Y–O (2.28 to 2.43 Å) bonds per nm², for the two new faces together.", "The slab is bare and stoichiometric. A learned potential (PET-OMat) chose its cut and starting positions, from which r²SCAN relaxed it, with its middle held.", "The remaining notes are on the crystal's structure and ground state.", "In a wide-gap oxide of Ti, V, Nb, Ta, Mo or W, the gap in r²SCAN is typically 0 to 15% below the measured edge of absorption, by our tests."], "caution": "Some of these results are doubtful; see the notes after them.", "values": {"surface_energy_J_per_m2": null, "ionisation_energy_eV": null, "electron_affinity_eV": null}, "structure": {"cell": {"a": 6.89, "b": 12.099, "c": 17.914}, "sites": [["Na", "16f", 0.0089, 0.0515, 0.154], ["Y", "8d", 0.25, 0.3212, 0], ["Mo", "8e", 0, 0.25, 0.3212], ["P", "8d", 0.25, 0.0684, 0], ["O", "16f", 0.0377, 0.1302, 0.7679], ["O", "16f", 0.075, 0.1474, 0.0075], ["O", "16f", 0.2088, 0.2276, 0.378], ["O", "16f", 0.2384, 0.0072, 0.5686]], "relaxed_in": "r²SCAN", "starting_structure": "a calculated one from the Materials Project", "slab": {"atoms": 156, "thickness_A": 30.1, "surface_cell": {"a": 6.89, "b": 11.34, "gamma": 72.3}}}, "ground_state": {"method": "r²SCAN", "program": "dft", "energy_above_hull_meV_per_atom": 22, "magnetic_order": "none"}, "notes_on_the_results": {"notes": ["More than 3.5 Å below the face, neighbouring atoms move 0.5 Å against each other as the slab relaxes, so it may no longer be a piece of this crystal. So its figures are unreliable, and none is given as a value."], "on_the_method": {"known_error": "None applies, since it gives no value."}}, "run_times": {"this_property": ["The learned potential PET-OMat, first guess at the structure, which DFT may not use (52 atoms): 14 s on 4 vCPUs (AMD EPYC).", "The learned potential PET-OMat, screening and relaxations of candidate slabs, 4 runs: from 5.5 min (at most 128 atoms, 1 face) to 18 min (at most 200 atoms, 7 faces) on 16 vCPUs, summing to 43 min.", "r²SCAN relaxation in a fixed cell, 6 runs (cell with vacuum): from 54 s (156 atoms, 6 k-points, 2 steps) to 6.8 min (156 atoms, 4 k-points, 8 steps) on 16 vCPUs (Intel Xeon), summing to 17 min.", "r²SCAN single point, 8 runs: from 12 s (52 atoms, 3×3×3 k-mesh) to 2.0 min (156 atoms, 4 k-points, cell with vacuum) on 16 vCPUs, summing to 7.0 min.", "r²SCAN single point, 2 runs (52 atoms): 39 s (18 k-points) and 40 s (16 k-points) on 4 vCPUs (Intel Xeon).", "r²SCAN single point with band energies, 4 runs: from 10 s (52 atoms, 16 k-points, bands at 1 k-point) to 10 min (156 atoms, 4 k-points, bands at 14 k-points, cell with vacuum) on 16 vCPUs (Intel Xeon), summing to 18 min.", "r²SCAN single point with band energies (52 atoms, 12 k-points, bands at 1 k-point): 25 s on 4 vCPUs (Intel Xeon).", "HSE06 single point with band energies (52 atoms, 16 k-points, bands at 1 k-point): 50 s on 32 vCPUs (Intel Xeon).", "HSE06 single point (104 atoms, 2 k-points, cell with vacuum): 90 s on 16 vCPUs (Intel Xeon).", "Together these used 23 vCPU-hours.", "These runs were for 3 cuts of its faces together."]}}